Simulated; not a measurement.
{"formula": "Ca2Ir5SnSi2", "space_group": "P4/mbm", "property": "orbital make-up of the electronic states", "method": {"name": "r²SCAN, with Löwdin's projections of the states", "program": "our DFT code", "known_error": "In our tests on 61 crystals, our DFT code and VASP agreed within 0.05 eV on a centre and 1 point on a share nine times in ten, but another choice of orbitals often changes a share by 10 to 60% of itself, and typically moves a centre by 0.1 eV, or by 0.3 for an early metal's d and 0.7 for a metal's p."}, "notes": ["Our DFT code projects the states on free atoms' orbitals, made orthogonal by Löwdin's method, and our own script averages over energy, so counts and shares are approximate.", "A shell's centre is the mean energy of the middle 80% of its filled states, over all its element's atoms, and its marks are the means around their 10% and 90% points. Its count includes its share of the bonds, so a formally empty shell has one too.", "Energies are from the Fermi level, and states are counted down to −12 eV, or −17 for Sn 5s, Sn 5p and Si 3p. A shell may have gaps between its marks, so its centre is a mean and needn't be a level. Weight in a distant band can pull a mark far out, and the centre too.", "Densities of states are of both spins, and are converged to about 5%, except beside narrow peaks and in dips. Those at the Fermi level are averaged over about 0.1 eV, so beside a steep edge they take in its tail.", "The rest of the states lies in shells that aren't named, such as most elements' outer s, or in no orbital, as between the atoms. Most metals' empty p shells aren't projected on, so their neighbours' counts and shares take in part of that weight.", "The empty d shell of Ca is projected on for the shares, and not for the counts.", "The d shell of Ca is wide enough to take in part of the neighbours' states, so its weight at the Fermi level can be too high.", "These states are calculated without spin–orbit coupling, which would split Ir 5d and Sn 5p."], "structure": {"cell": {"a": 9.785, "c": 3.465}, "sites": [["Ca", "4g", 0.1751, 0.6751, 0], ["Ir", "2c", 0, 0.5, 0.5], ["Ir", "8j", 0.0691, 0.2163, 0.5], ["Sn", "2a", 0, 0, 0], ["Si", "4g", 0.3769, 0.8769, 0]], "relaxed_in": "r²SCAN", "starting_structure": "a calculated one from the Alexandria database"}, "values": {"filled_shells": {"Ir 5d": {"electrons_per_atom": 8.3, "centre_eV": -2.85, "lower_mark_eV": -5.4, "upper_mark_eV": -1.1}, "Sn 5s": {"electrons_per_atom": 1.4, "centre_eV": -8.33, "lower_mark_eV": -10.1, "upper_mark_eV": -4.1}, "Sn 5p": {"electrons_per_atom": 2.9, "centre_eV": -3.94, "lower_mark_eV": -6.9, "upper_mark_eV": -1.2}, "Si 3p": {"electrons_per_atom": 2.8, "centre_eV": -4.85, "lower_mark_eV": -7.1, "upper_mark_eV": -1.7}}, "states_at_the_fermi_level_per_eV_per_atom": 0.24, "mean_states_per_eV_per_atom_in_ranges_from_the_fermi_level": {"−1.5 to 0 eV": 0.63, "−0.3 to 0 eV": 0.26, "0 to 0.3 eV": 0.24, "0 to 1.5 eV": 0.32}, "shares_at_the_fermi_level_percent": {"Ir 5d": 51, "Ca 3d": 9, "Sn 5p": 8, "Si 3p": 7, "Sn 5s": 2, "the rest": 23}, "states_at_the_fermi_level_per_eV_per_atom_of_its_element": {"Ca 3d": 0.1, "Ir 5d": 0.24, "Sn 5s": 0.056, "Sn 5p": 0.19, "Si 3p": 0.085}}, "ground_state": {"method": "r²SCAN", "program": "our DFT code", "energy_above_hull_meV_per_atom": 85, "magnetic_order": "none"}, "notes_on_the_results": {"notes": ["Within 1.5 eV of the Fermi level the density of states, per eV and atom and averaged over about 0.1 eV, is highest (1.23) at the lower end of that range. Within 1.5 eV of the Fermi level it is lowest (0.22) at +0.60 eV."]}, "run_times": {"this_property": ["Our DFT code, r²SCAN single point with density of states, 2 runs (20 atoms, 160 k-points, 931-point k-mesh for the density of states): 72 to 93 s each on 16 vCPUs (Intel Xeon).", "Of these, the runs added for the analysis of the shells (methods run: r²SCAN) used 25 vCPU-minutes.", "Of these, the runs added for the analysis of the Fermi level (methods run: r²SCAN) used 19 vCPU-minutes.", "A calculation may also rest on runs that weren't added for it."]}}